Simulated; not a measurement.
{"formula": "Ga2O3", "space_group": "Pna2_1", "property": "infrared spectrum", "method": {"name": "r²SCAN, from the harmonic vibrations at Γ and the Born charges", "program": "dft", "known_error": "In our tests of r²SCAN on 200 measured infrared and Raman lines of 41 crystals, half of the frequencies were within 1.6% and nine in ten within 7%, soft ones worst, but no intensity was compared with a measurement."}, "notes": ["By symmetry, the optical modes are 30A2, seen in Raman spectra alone; and 29A1 + 29B1 + 29B2, seen in both Raman and infrared spectra.", "Only a few kinds of bond are examined in naming a mode's motion, so it may also stretch others.", "The lines are at their harmonic, transverse frequencies. Stability away from Γ wasn't calculated. Intensities are areas, averaged over directions and for a mole of the formula as it's written. A relative one has the largest as 100, and is null where symmetry forbids the line. Brackets give the direction of the field that is absorbed. Only the main shares of the kinetic energy are given.", "The remaining notes are on the crystal's structure and ground state.", "The gap in r²SCAN is typically 20 to 30% too narrow, by our tests."], "caution": "Some of these results are doubtful; see the notes after them.", "values": {"infrared_active_lines": 87, "strongest_line_cm-1": 456, "its_intensity_km_per_mol": 238, "total_intensity_km_per_mol": 3405, "highest_polar_longitudinal_frequency_cm-1": 778, "lines": [{"frequency_cm-1": 78, "symmetry": "A1 (∥ c)", "relative_intensity": 4, "raman_active": true, "kinetic_energy": "Ga 73%, O 27%"}, {"frequency_cm-1": 86, "symmetry": "A2", "relative_intensity": null, "raman_active": true, "kinetic_energy": "Ga 65%, O 35%"}, {"frequency_cm-1": 86, "symmetry": "B1 (∥ a)", "relative_intensity": 19, "raman_active": true, "kinetic_energy": "Ga 66%, O 34%"}, {"frequency_cm-1": 98, "symmetry": "B2 (∥ b)", "relative_intensity": 8, "raman_active": true, "kinetic_energy": "Ga 82%, O 18%"}, {"frequency_cm-1": 106, "symmetry": "A2", "relative_intensity": null, "raman_active": true, "kinetic_energy": "Ga 81%, O 19%"}, {"frequency_cm-1": 108, "symmetry": "A1 (∥ c)", "relative_intensity": 7, "raman_active": true, "kinetic_energy": "Ga 82%, O 18%"}, {"frequency_cm-1": 125, "symmetry": "B1 (∥ a)", "relative_intensity": 0, "raman_active": true, "kinetic_energy": "Ga 83%, O 17%"}, {"frequency_cm-1": 126, "symmetry": "A1 (∥ c)", "relative_intensity": 6, "raman_active": true, "kinetic_energy": "Ga 82%, O 18%"}, {"frequency_cm-1": 128, "symmetry": "A2", "relative_intensity": null, "raman_active": true, "kinetic_energy": "Ga 87%"}, {"frequency_cm-1": 142, "symmetry": "B2 (∥ b)", "relative_intensity": 7, "raman_active": true, "kinetic_energy": "Ga 82%, O 18%"}, {"frequency_cm-1": 147, "symmetry": "A1 (∥ c)", "relative_intensity": 0, "raman_active": true, "kinetic_energy": "Ga 90%"}, {"frequency_cm-1": 148, "symmetry": "B1 (∥ a)", "relative_intensity": 0, "raman_active": true, "kinetic_energy": "Ga 90%"}, {"frequency_cm-1": 154, "symmetry": "A1 (∥ c)", "relative_intensity": 0, "raman_active": true, "kinetic_energy": "Ga 90%"}, {"frequency_cm-1": 154, "symmetry": "A2", "relative_intensity": null, "raman_active": true, "kinetic_energy": "Ga 80%, O 20%"}, {"frequency_cm-1": 157, "symmetry": "B2 (∥ b)", "relative_intensity": 0, "raman_active": true, "kinetic_energy": "Ga 89%"}, {"frequency_cm-1": 167, "symmetry": "B2 (∥ b)", "relative_intensity": 7, "raman_active": true, "kinetic_energy": "Ga 92%"}, {"frequency_cm-1": 168, "symmetry": "A2", "relative_intensity": null, "raman_active": true, "kinetic_energy": "Ga 90%"}, {"frequency_cm-1": 171, "symmetry": "B2 (∥ b)", "relative_intensity": 5, "raman_active": true, "kinetic_energy": "Ga 88%"}, {"frequency_cm-1": 171, "symmetry": "B1 (∥ a)", "relative_intensity": 0, "raman_active": true, "kinetic_energy": "Ga 92%"}, {"frequency_cm-1": 172, "symmetry": "A1 (∥ c)", "relative_intensity": 3, "raman_active": true, "kinetic_energy": "Ga 88%"}, {"frequency_cm-1": 180, "symmetry": "A2", "relative_intensity": null, "raman_active": true, "kinetic_energy": "Ga 83%, O 17%"}, {"frequency_cm-1": 189, "symmetry": "A2", "relative_intensity": null, "raman_active": true, "kinetic_energy": "Ga 81%, O 19%"}, {"frequency_cm-1": 195, "symmetry": "B1 (∥ a)", "relative_intensity": 3, "raman_active": true, "kinetic_energy": "Ga 83%, O 17%"}, {"frequency_cm-1": 197, "symmetry": "A1 (∥ c)", "relative_intensity": 74, "raman_active": true, "kinetic_energy": "O 51%, Ga 49%"}, {"frequency_cm-1": 209, "symmetry": "A2", "relative_intensity": null, "raman_active": true, "kinetic_energy": "Ga 53%, O 47%"}, {"frequency_cm-1": 210, "symmetry": "B2 (∥ b)", "relative_intensity": 13, "raman_active": true, "kinetic_energy": "Ga 78%, O 22%"}, {"frequency_cm-1": 218, "symmetry": "B1 (∥ a)", "relative_intensity": 1, "raman_active": true, "kinetic_energy": "Ga 81%, O 19%"}, {"frequency_cm-1": 227, "symmetry": "B1 (∥ a)", "relative_intensity": 9, "raman_active": true, "kinetic_energy": "Ga 50%, O 50%"}, {"frequency_cm-1": 230, "symmetry": "A1 (∥ c)", "relative_intensity": 12, "raman_active": true, "kinetic_energy": "Ga 65%, O 35%"}, {"frequency_cm-1": 231, "symmetry": "A2", "relative_intensity": null, "raman_active": true, "kinetic_energy": "Ga 76%, O 24%"}, {"frequency_cm-1": 232, "symmetry": "B2 (∥ b)", "relative_intensity": 7, "raman_active": true, "kinetic_energy": "Ga 70%, O 30%"}, {"frequency_cm-1": 233, "symmetry": "B1 (∥ a)", "relative_intensity": 4, "raman_active": true, "kinetic_energy": "Ga 68%, O 32%"}, {"frequency_cm-1": 244, "symmetry": "B2 (∥ b)", "relative_intensity": 40, "raman_active": true, "kinetic_energy": "O 83%, Ga 17%"}, {"frequency_cm-1": 246, "symmetry": "A1 (∥ c)", "relative_intensity": 3, "raman_active": true, "kinetic_energy": "O 80%, Ga 20%"}, {"frequency_cm-1": 248, "symmetry": "B2 (∥ b)", "relative_intensity": 22, "raman_active": true, "kinetic_energy": "Ga 74%, O 26%"}, {"frequency_cm-1": 249, "symmetry": "B1 (∥ a)", "relative_intensity": 38, "raman_active": true, "kinetic_energy": "Ga 66%, O 34%"}, {"frequency_cm-1": 256, "symmetry": "A2", "relative_intensity": null, "raman_active": true, "kinetic_energy": "O 79%, Ga 21%"}, {"frequency_cm-1": 258, "symmetry": "B1 (∥ a)", "relative_intensity": 2, "raman_active": true, "kinetic_energy": "Ga 75%, O 25%"}, {"frequency_cm-1": 265, "symmetry": "A1 (∥ c)", "relative_intensity": 15, "raman_active": true, "kinetic_energy": "Ga 63%, O 37%"}, {"frequency_cm-1": 267, "symmetry": "A2", "relative_intensity": null, "raman_active": true, "kinetic_energy": "Ga 73%, O 27%"}, {"frequency_cm-1": 268, "symmetry": "B1 (∥ a)", "relative_intensity": 0, "raman_active": true, "kinetic_energy": "Ga 88%"}, {"frequency_cm-1": 270, "symmetry": "A2", "relative_intensity": null, "raman_active": true, "kinetic_energy": "Ga 91%"}, {"frequency_cm-1": 280, "symmetry": "B2 (∥ b)", "relative_intensity": 0, "raman_active": true, "kinetic_energy": "Ga 88%"}, {"frequency_cm-1": 283, "symmetry": "B2 (∥ b)", "relative_intensity": 7, "raman_active": true, "kinetic_energy": "Ga 56%, O 44%"}, {"frequency_cm-1": 286, "symmetry": "A1 (∥ c)", "relative_intensity": 0, "raman_active": true, "kinetic_energy": "Ga 75%, O 25%"}, {"frequency_cm-1": 294, "symmetry": "B1 (∥ a)", "relative_intensity": 9, "raman_active": true, "kinetic_energy": "Ga 81%, O 19%"}, {"frequency_cm-1": 298, "symmetry": "B1 (∥ a)", "relative_intensity": 59, "raman_active": true, "kinetic_energy": "O 66%, Ga 34%"}, {"frequency_cm-1": 303, "symmetry": "A1 (∥ c)", "relative_intensity": 4, "raman_active": true, "kinetic_energy": "Ga 77%, O 23%"}, {"frequency_cm-1": 303, "symmetry": "A2", "relative_intensity": null, "raman_active": true, "kinetic_energy": "Ga 72%, O 28%"}, {"frequency_cm-1": 305, "symmetry": "B2 (∥ b)", "relative_intensity": 4, "raman_active": true, "kinetic_energy": "O 66%, Ga 34%"}, {"frequency_cm-1": 316, "symmetry": "A2", "relative_intensity": null, "raman_active": true, "kinetic_energy": "O 73%, Ga 27%"}, {"frequency_cm-1": 319, "symmetry": "A1 (∥ c)", "relative_intensity": 2, "raman_active": true, "kinetic_energy": "Ga 65%, O 35%"}, {"frequency_cm-1": 320, "symmetry": "B2 (∥ b)", "relative_intensity": 3, "raman_active": true, "kinetic_energy": "Ga 73%, O 27%"}, {"frequency_cm-1": 326, "symmetry": "B1 (∥ a)", "relative_intensity": 4, "raman_active": true, "kinetic_energy": "O 83%, Ga 17%"}, {"frequency_cm-1": 331, "symmetry": "A2", "relative_intensity": null, "raman_active": true, "kinetic_energy": "O 63%, Ga 37%"}, {"frequency_cm-1": 338, "symmetry": "A1 (∥ c)", "relative_intensity": 23, "raman_active": true, "kinetic_energy": "Ga 71%, O 29%"}, {"frequency_cm-1": 341, "symmetry": "B2 (∥ b)", "relative_intensity": 93, "raman_active": true, "kinetic_energy": "O 54%, Ga 46%"}, {"frequency_cm-1": 350, "symmetry": "B2 (∥ b)", "relative_intensity": 3, "raman_active": true, "kinetic_energy": "Ga 63%, O 37%"}, {"frequency_cm-1": 351, "symmetry": "B1 (∥ a)", "relative_intensity": 22, "raman_active": true, "kinetic_energy": "O 75%, Ga 25%"}, {"frequency_cm-1": 356, "symmetry": "A1 (∥ c)", "relative_intensity": 0, "raman_active": true, "kinetic_energy": "O 83%, Ga 17%"}, {"frequency_cm-1": 369, "symmetry": "A2", "relative_intensity": null, "raman_active": true, "kinetic_energy": "Ga 77%, O 23%"}, {"frequency_cm-1": 377, "symmetry": "B1 (∥ a)", "relative_intensity": 0, "raman_active": true, "kinetic_energy": "O 91%"}, {"frequency_cm-1": 378, "symmetry": "A1 (∥ c)", "relative_intensity": 64, "raman_active": true, "kinetic_energy": "O 76%, Ga 24%", "motion": "stretches Ga–O"}, {"frequency_cm-1": 387, "symmetry": "A1 (∥ c)", "relative_intensity": 9, "raman_active": true, "kinetic_energy": "O 91%", "motion": "stretches Ga–O"}, {"frequency_cm-1": 388, "symmetry": "B1 (∥ a)", "relative_intensity": 26, "raman_active": true, "kinetic_energy": "O 90%"}, {"frequency_cm-1": 398, "symmetry": "A2", "relative_intensity": null, "raman_active": true, "kinetic_energy": "O 90%", "motion": "stretches Ga–O"}, {"frequency_cm-1": 399, "symmetry": "B2 (∥ b)", "relative_intensity": 5, "raman_active": true, "kinetic_energy": "O 96%", "motion": "stretches Ga–O"}, {"frequency_cm-1": 402, "symmetry": "B1 (∥ a)", "relative_intensity": 12, "raman_active": true, "kinetic_energy": "O 87%", "motion": "stretches Ga–O"}, {"frequency_cm-1": 413, "symmetry": "A1 (∥ c)", "relative_intensity": 1, "raman_active": true, "kinetic_energy": "O 93%", "motion": "stretches Ga–O"}, {"frequency_cm-1": 423, "symmetry": "B2 (∥ b)", "relative_intensity": 7, "raman_active": true, "kinetic_energy": "O 89%", "motion": "stretches Ga–O"}, {"frequency_cm-1": 426, "symmetry": "B2 (∥ b)", "relative_intensity": 75, "raman_active": true, "kinetic_energy": "O 84%, Ga 16%", "motion": "stretches Ga–O"}, {"frequency_cm-1": 427, "symmetry": "A2", "relative_intensity": null, "raman_active": true, "kinetic_energy": "O 86%", "motion": "stretches Ga–O"}, {"frequency_cm-1": 445, "symmetry": "A2", "relative_intensity": null, "raman_active": true, "kinetic_energy": "O 91%", "motion": "stretches Ga–O"}, {"frequency_cm-1": 456, "symmetry": "B1 (∥ a)", "relative_intensity": 100, "raman_active": true, "kinetic_energy": "O 92%", "motion": "stretches Ga–O"}, {"frequency_cm-1": 462, "symmetry": "A1 (∥ c)", "relative_intensity": 87, "raman_active": true, "kinetic_energy": "O 90%", "motion": "stretches Ga–O"}, {"frequency_cm-1": 471, "symmetry": "A2", "relative_intensity": null, "raman_active": true, "kinetic_energy": "O 91%"}, {"frequency_cm-1": 475, "symmetry": "B2 (∥ b)", "relative_intensity": 56, "raman_active": true, "kinetic_energy": "O 93%", "motion": "stretches Ga–O"}, {"frequency_cm-1": 475, "symmetry": "A1 (∥ c)", "relative_intensity": 3, "raman_active": true, "kinetic_energy": "O 93%"}, {"frequency_cm-1": 492, "symmetry": "A2", "relative_intensity": null, "raman_active": true, "kinetic_energy": "O 96%", "motion": "stretches Ga–O"}, {"frequency_cm-1": 497, "symmetry": "B2 (∥ b)", "relative_intensity": 9, "raman_active": true, "kinetic_energy": "O 95%", "motion": "stretches Ga–O"}, {"frequency_cm-1": 502, "symmetry": "A1 (∥ c)", "relative_intensity": 80, "raman_active": true, "kinetic_energy": "O 92%", "motion": "stretches Ga–O"}, {"frequency_cm-1": 502, "symmetry": "B1 (∥ a)", "relative_intensity": 86, "raman_active": true, "kinetic_energy": "O 90%", "motion": "stretches Ga–O"}, {"frequency_cm-1": 541, "symmetry": "B1 (∥ a)", "relative_intensity": 1, "raman_active": true, "kinetic_energy": "O 90%", "motion": "stretches Ga–O"}, {"frequency_cm-1": 541, "symmetry": "A1 (∥ c)", "relative_intensity": 0, "raman_active": true, "kinetic_energy": "O 90%", "motion": "stretches Ga–O"}, {"frequency_cm-1": 542, "symmetry": "B2 (∥ b)", "relative_intensity": 20, "raman_active": true, "kinetic_energy": "O 93%", "motion": "stretches Ga–O"}, {"frequency_cm-1": 552, "symmetry": "A2", "relative_intensity": null, "raman_active": true, "kinetic_energy": "O 93%", "motion": "stretches Ga–O"}, {"frequency_cm-1": 558, "symmetry": "B1 (∥ a)", "relative_intensity": 22, "raman_active": true, "kinetic_energy": "O 93%", "motion": "stretches Ga–O"}, {"frequency_cm-1": 580, "symmetry": "B2 (∥ b)", "relative_intensity": 2, "raman_active": true, "kinetic_energy": "O 93%", "motion": "stretches Ga–O"}, {"frequency_cm-1": 586, "symmetry": "A2", "relative_intensity": null, "raman_active": true, "kinetic_energy": "O 93%", "motion": "stretches Ga–O"}, {"frequency_cm-1": 598, "symmetry": "A1 (∥ c)", "relative_intensity": 18, "raman_active": true, "kinetic_energy": "O 93%", "motion": "stretches Ga–O"}, {"frequency_cm-1": 614, "symmetry": "A2", "relative_intensity": null, "raman_active": true, "kinetic_energy": "O 91%", "motion": "stretches Ga–O"}, {"frequency_cm-1": 617, "symmetry": "B1 (∥ a)", "relative_intensity": 0, "raman_active": true, "kinetic_energy": "O 92%", "motion": "stretches Ga–O"}, {"frequency_cm-1": 620, "symmetry": "B2 (∥ b)", "relative_intensity": 0, "raman_active": true, "kinetic_energy": "O 93%", "motion": "stretches Ga–O"}, {"frequency_cm-1": 621, "symmetry": "A1 (∥ c)", "relative_intensity": 10, "raman_active": true, "kinetic_energy": "O 92%", "motion": "stretches Ga–O"}, {"frequency_cm-1": 622, "symmetry": "A2", "relative_intensity": null, "raman_active": true, "kinetic_energy": "O 93%", "motion": "stretches Ga–O"}, {"frequency_cm-1": 639, "symmetry": "B2 (∥ b)", "relative_intensity": 26, "raman_active": true, "kinetic_energy": "O 96%", "motion": "stretches Ga–O"}, {"frequency_cm-1": 645, "symmetry": "A1 (∥ c)", "relative_intensity": 3, "raman_active": true, "kinetic_energy": "O 91%", "motion": "stretches Ga–O"}, {"frequency_cm-1": 653, "symmetry": "A2", "relative_intensity": null, "raman_active": true, "kinetic_energy": "O 93%", "motion": "stretches Ga–O"}, {"frequency_cm-1": 657, "symmetry": "B1 (∥ a)", "relative_intensity": 20, "raman_active": true, "kinetic_energy": "O 91%", "motion": "stretches Ga–O"}, {"frequency_cm-1": 658, "symmetry": "B2 (∥ b)", "relative_intensity": 7, "raman_active": true, "kinetic_energy": "O 94%", "motion": "stretches Ga–O"}, {"frequency_cm-1": 663, "symmetry": "B1 (∥ a)", "relative_intensity": 31, "raman_active": true, "kinetic_energy": "O 89%", "motion": "stretches Ga–O"}, {"frequency_cm-1": 673, "symmetry": "A1 (∥ c)", "relative_intensity": 3, "raman_active": true, "kinetic_energy": "O 95%", "motion": "stretches Ga–O"}, {"frequency_cm-1": 680, "symmetry": "A1 (∥ c)", "relative_intensity": 0, "raman_active": true, "kinetic_energy": "O 92%", "motion": "stretches Ga–O"}, {"frequency_cm-1": 683, "symmetry": "B1 (∥ a)", "relative_intensity": 10, "raman_active": true, "kinetic_energy": "O 93%", "motion": "stretches Ga–O"}, {"frequency_cm-1": 689, "symmetry": "B2 (∥ b)", "relative_intensity": 0, "raman_active": true, "kinetic_energy": "O 96%", "motion": "stretches Ga–O"}, {"frequency_cm-1": 691, "symmetry": "A2", "relative_intensity": null, "raman_active": true, "kinetic_energy": "O 96%", "motion": "stretches Ga–O"}, {"frequency_cm-1": 697, "symmetry": "B1 (∥ a)", "relative_intensity": 2, "raman_active": true, "kinetic_energy": "O 92%", "motion": "stretches Ga–O"}, {"frequency_cm-1": 700, "symmetry": "B2 (∥ b)", "relative_intensity": 0, "raman_active": true, "kinetic_energy": "O 95%", "motion": "stretches Ga–O"}, {"frequency_cm-1": 713, "symmetry": "A2", "relative_intensity": null, "raman_active": true, "kinetic_energy": "O 94%", "motion": "stretches Ga–O"}, {"frequency_cm-1": 713, "symmetry": "B1 (∥ a)", "relative_intensity": 6, "raman_active": true, "kinetic_energy": "O 94%", "motion": "stretches Ga–O"}, {"frequency_cm-1": 714, "symmetry": "A1 (∥ c)", "relative_intensity": 31, "raman_active": true, "kinetic_energy": "O 96%", "motion": "stretches Ga–O"}, {"frequency_cm-1": 717, "symmetry": "B2 (∥ b)", "relative_intensity": 46, "raman_active": true, "kinetic_energy": "O 93%", "motion": "stretches Ga–O"}, {"frequency_cm-1": 721, "symmetry": "A2", "relative_intensity": null, "raman_active": true, "kinetic_energy": "O 92%", "motion": "stretches Ga–O"}, {"frequency_cm-1": 741, "symmetry": "B2 (∥ b)", "relative_intensity": 4, "raman_active": true, "kinetic_energy": "O 95%", "motion": "stretches Ga–O"}, {"frequency_cm-1": 742, "symmetry": "A2", "relative_intensity": null, "raman_active": true, "kinetic_energy": "O 96%", "motion": "stretches Ga–O"}, {"frequency_cm-1": 744, "symmetry": "A1 (∥ c)", "relative_intensity": 6, "raman_active": true, "kinetic_energy": "O 96%", "motion": "stretches Ga–O"}, {"frequency_cm-1": 776, "symmetry": "B1 (∥ a)", "relative_intensity": 0, "raman_active": true, "kinetic_energy": "O 89%", "motion": "stretches Ga–O"}]}, "structure": {"cell": {"a": 5.043, "b": 8.671, "c": 9.285}, "sites": [["Ga", "4a", 0.1788, 0.0319, 0], ["Ga", "4a", 0.1785, 0.3483, 0.2023], ["Ga", "4a", 0.1875, 0.6617, 0.013], ["Ga", "4a", 0.1922, 0.3493, 0.7907], ["O", "4a", 0.021, 0.1675, 0.1422], ["O", "4a", 0.0221, 0.4881, 0.637], ["O", "4a", 0.0272, 0.8247, 0.1306], ["O", "4a", 0.1509, 0.0019, 0.4075], ["O", "4a", 0.1508, 0.6708, 0.375], ["O", "4a", 0.1536, 0.3409, 0.4018]], "relaxed_in": "r²SCAN", "starting_structure": "a calculated one from the Materials Cloud three-dimensional crystals database, as copied in the data set Massive Atomic Diversity"}, "ground_state": {"method": "r²SCAN", "program": "dft", "energy_above_hull_meV_per_atom": 16, "magnetic_order": "none"}, "notes_on_the_results": {"notes": ["The second strongest line, at 341 cm⁻¹, is 93% as strong as the strongest, so a small error could make them change places.", "The Born charges, as means over directions and each element's atoms, are 3.18 for Ga and −2.12 for O. A line's dipole needn't follow from the mean Born charges, since their principal values run from −2.67 to −1.33 for O.", "The remaining notes are on the crystal's structure and ground state.", "The crystal lies 16 meV per atom above another structure of this formula, a measured one (COD 2004987) in space group C2/m."]}, "run_times": {"this_property": ["r²SCAN DFPT Γ-point phonons, permittivity and Born charges with their ground state (40 atoms, 24 k-points, further k-points of its own for the field's response): 4.7 min on 16 vCPUs (AMD EPYC)."]}}